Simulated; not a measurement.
{"formula": "SrCdP2O7", "space_group": "P2_1/c", "property": "orbital make-up of the electronic states", "method": {"name": "r²SCAN, with Löwdin's projections of the states", "program": "our DFT code", "known_error": "In our tests on 61 crystals, our DFT code and VASP agreed within 0.05 eV on a centre and 1 point on a share nine times in ten, but another choice of orbitals often changes a share by 10 to 60% of itself, and typically moves a centre by 0.1 eV, or by 0.3 for an early metal's d and 0.7 for a metal's p."}, "notes": ["Our DFT code projects the states on free atoms' orbitals, made orthogonal by Löwdin's method, and our own script averages over energy, so counts and shares are approximate.", "A shell's centre is the mean energy of the middle 80% of its filled states, over all its element's atoms, and its marks are the means around their 10% and 90% points. Its count includes its share of the bonds, so a formally empty shell has one too.", "What a shell has below the lowest energy that is counted, as in the 2s bands of N, O and F, is left out, so its count can be short.", "In our tests against measurement (in arXiv:1505.05245 and arXiv:2007.11150), r²SCAN put the d states of Zn and Cd 1.6 to 3.2 eV too high.", "Energies are from the valence-band top, and states are counted down to −12 eV, or −17 for Cd 4d. A shell may have gaps between its marks, so its centre is a mean and needn't be a level. Weight in a distant band can pull a mark far out, and the centre too.", "The shares of the highest filled and the lowest empty state are means over any states that are degenerate with them. Those within 0.3 eV can differ, since a flatter band nearby can outweigh that state.", "The empty d shell of Sr is projected on for the shares, and not for the counts.", "The d shell of Sr is wide enough to take in part of the neighbours' states, so its weight in the filled states can be too high.", "The remaining notes are on the crystal's structure and ground state.", "The gap in r²SCAN is typically 20 to 30% too narrow, by our tests."], "caution": "Some of these results are doubtful; see the notes after them.", "structure": {"cell": {"a": 5.447, "b": 8.568, "c": 14.009, "beta": 112.87}, "sites": [["Sr", "4e", 0.0115, 0.1723, 0.2293], ["Cd", "4e", 0.2824, 0.6419, 0.5953], ["P", "4e", 0.3236, 0.2149, 0.0251], ["P", "4e", 0.4317, 0.0314, 0.6727], ["O", "4e", 0.1307, 0.208, 0.9126], ["O", "4e", 0.219, 0.1172, 0.0932], ["O", "4e", 0.2281, 0.0564, 0.7205], ["O", "4e", 0.3028, 0.6111, 0.7652], ["O", "4e", 0.3162, 0.1065, 0.5582], ["O", "4e", 0.3899, 0.672, 0.4567], ["O", "4e", 0.4848, 0.6382, 0.1572]], "relaxed_in": "r²SCAN", "starting_structure": "a calculated one from the Materials Project"}, "values": {"filled_shells": {"Cd 4d": {"electrons_per_atom": 9.9, "centre_eV": -6.03, "lower_mark_eV": -6.9, "upper_mark_eV": -4.0}, "P 3p": {"electrons_per_atom": 1.1, "centre_eV": -5.04, "lower_mark_eV": -8.6, "upper_mark_eV": -2.4}, "O 2p": {"electrons_per_atom": 5.1, "centre_eV": -2.66, "lower_mark_eV": -6.3, "upper_mark_eV": -0.5}}, "shares_within_0.3_eV_of_the_valence_band_top_percent": {"O 2p": 93, "Cd 4d": 4, "Sr 4d": 1, "the rest": 1}, "shares_within_0.3_eV_of_the_conduction_band_bottom_percent": {"O 2p": 8, "Sr 4d": 1, "P 3p": 1, "the rest": 89}, "shares_of_the_highest_filled_state_percent": {"O 2p": 94, "Cd 4d": 4, "Sr 4d": 1, "the rest": 1}, "shares_of_the_lowest_empty_state_percent": {"O 2p": 6, "Sr 4d": 1, "P 3p": 1, "the rest": 92}}, "ground_state": {"method": "r²SCAN", "program": "our DFT code", "energy_above_hull_meV_per_atom": 0, "magnetic_order": "none"}, "notes_on_the_results": {"notes": ["The rest of the states lies in shells that aren't named, such as most elements' outer s, or in no orbital, as between the atoms. At the conduction-band bottom it is so large that the named shells are a poor description. Most metals' empty p shells aren't projected on, so their neighbours' counts and shares take in part of that weight."]}, "run_times": {"this_property": ["Our DFT code, r²SCAN single point with density of states, 2 runs (44 atoms, 45 k-points, 350-point k-mesh for the density of states): 2.2 to 2.3 min each on 16 vCPUs (AMD EPYC).", "Of these, the runs added for the analysis of the shells (methods run: r²SCAN) used 36 vCPU-minutes.", "Of these, the runs added for the analysis of the band edges (methods run: r²SCAN) used 37 vCPU-minutes.", "A calculation may also rest on runs that weren't added for it."]}}